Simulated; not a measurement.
{"formula": "TlSr2NbO6", "space_group": "P2_1/c", "property": "band gap", "method": {"name": "HSE06, without phonons or spin–orbit coupling, but for the values that name the coupling", "program": "dft", "known_error": "In our tests on 25 oxides of early transition metals to which it gave 2 to 4 eV, HSE06 missed the measured gap, mostly an edge of absorption, by 0.4 eV on average, and was usually too wide."}, "notes": ["The change that spin–orbit coupling makes to the gap is from HSE06 made self-consistent with it.", "Coordinates of k are in the reciprocal axes of the conventional cell."], "values": {"band_gap_eV": 3.51, "gap_type": "indirect", "valence_top_at": "zone-boundary point k = (0.5, 0, 0)", "conduction_bottom_at": "Γ", "least_direct_gap_eV": 3.88, "least_direct_gap_at": "Γ", "band_gap_with_spin_orbit_eV": 3.5, "least_direct_gap_with_spin_orbit_eV": 3.88}, "structure": {"cell": {"a": 5.784, "b": 5.892, "c": 10.04, "beta": 125.1}, "sites": [["Tl", "2a", 0, 0, 0], ["Sr", "4e", 0.2585, 0.0424, 0.749], ["Nb", "2d", 0.5, 0, 0.5], ["O", "4e", 0.1815, 0.0275, 0.2661], ["O", "4e", 0.265, 0.6928, 0.0414], ["O", "4e", 0.3581, 0.2251, 0.0479]], "relaxed_in": "r²SCAN", "starting_structure": "a calculated one from the Alexandria database"}, "ground_state": {"method": "r²SCAN", "program": "dft", "energy_above_hull_meV_per_atom": 0, "band_gap_eV": 2.59, "band_gap_with_spin_orbit_eV": 2.58, "magnetic_order": "none"}, "run_times": {"this_property": ["HSE06 single point with band energies, 2 runs (20 atoms): 11 s (18 k-points, bands at 1 k-point) and 44 s (36 k-points, bands at 10 k-points) on 16 vCPUs (Intel Xeon).", "HSE06+SOC single point with band energies (20 atoms, 18 k-points, bands at 1 k-point): 74 s on 32 vCPUs (Intel Xeon).", "Together these used 54 vCPU-minutes."]}}